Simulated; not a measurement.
{"formula": "Ag7In2Ga2", "space_group": "C2/m", "property": "orbital make-up of the electronic states", "method": {"name": "r²SCAN, with Löwdin's projections of the states", "program": "our DFT code", "known_error": "In our tests on 61 crystals, our DFT code and VASP agreed within 0.05 eV on a centre and 1 point on a share nine times in ten, but another choice of orbitals often changes a share by 10 to 60% of itself, and typically moves a centre by 0.1 eV, or by 0.3 for an early metal's d and 0.7 for a metal's p."}, "notes": ["Our DFT code projects the states on free atoms' orbitals, made orthogonal by Löwdin's method, and our own script averages over energy, so counts and shares are approximate.", "A shell's centre is the mean energy of the middle 80% of its filled states, over all its element's atoms, and its marks are the means around their 10% and 90% points. Its count includes its share of the bonds, so a formally empty shell has one too.", "Energies are from the Fermi level, and states are counted down to −12 eV, or −17 for In 5s, In 5p, Ga 4s and Ga 4p. A shell may have gaps between its marks, so its centre is a mean and needn't be a level. Weight in a distant band can pull a mark far out, and the centre too.", "Densities of states are of both spins, and are converged to about 5%, except beside narrow peaks and in dips. Those at the Fermi level are averaged over about 0.1 eV, so beside a steep edge they take in its tail.", "The rest of the states lies in shells that aren't named, such as most elements' outer s, or in no orbital, as between the atoms. Most metals' empty p shells aren't projected on, so their neighbours' counts and shares take in part of that weight.", "These states are calculated without spin–orbit coupling, which would split In 5p."], "structure": {"cell": {"a": 10.01, "b": 9.638, "c": 4.994, "beta": 121.15}, "sites": [["Ag", "2a", 0, 0, 0], ["Ag", "4i", 0.3996, 0, 0.6317], ["Ag", "8j", 0.1715, 0.2441, 0.1747], ["In", "4h", 0, 0.1844, 0.5], ["Ga", "4i", 0.2805, 0, 0.0122]], "relaxed_in": "r²SCAN", "starting_structure": "a calculated one from the Alexandria database"}, "values": {"filled_shells": {"Ag 4d": {"electrons_per_atom": 9.8, "centre_eV": -5.17, "lower_mark_eV": -6.3, "upper_mark_eV": -4.0}, "In 5s": {"electrons_per_atom": 1.3, "centre_eV": -5.6, "lower_mark_eV": -8.6, "upper_mark_eV": -1.2}, "In 5p": {"electrons_per_atom": 2.3, "centre_eV": -3.31, "lower_mark_eV": -7.2, "upper_mark_eV": -0.6}, "Ga 4s": {"electrons_per_atom": 1.4, "centre_eV": -6.27, "lower_mark_eV": -8.8, "upper_mark_eV": -1.3}, "Ga 4p": {"electrons_per_atom": 2.4, "centre_eV": -3.34, "lower_mark_eV": -6.7, "upper_mark_eV": -0.6}}, "states_at_the_fermi_level_per_eV_per_atom": 0.26, "mean_states_per_eV_per_atom_in_ranges_from_the_fermi_level": {"−1.5 to 0 eV": 0.31, "−0.3 to 0 eV": 0.26, "0 to 0.3 eV": 0.28, "0 to 1.5 eV": 0.28}, "shares_at_the_fermi_level_percent": {"Ga 4p": 27, "In 5p": 25, "Ag 4d": 11, "In 5s": 9, "Ga 4s": 7, "the rest": 21}, "states_at_the_fermi_level_per_eV_per_atom_of_its_element": {"Ag 4d": 0.045, "In 5s": 0.12, "In 5p": 0.35, "Ga 4s": 0.099, "Ga 4p": 0.38}}, "ground_state": {"method": "r²SCAN", "program": "our DFT code", "energy_above_hull_meV_per_atom": 66, "magnetic_order": "none"}, "notes_on_the_results": {"notes": ["Within 1.5 eV of the Fermi level the density of states, per eV and atom and averaged over about 0.1 eV, is highest (0.35) at −0.80 eV. Within 1.5 eV of the Fermi level it is lowest (0.24) at the upper end of that range."]}, "run_times": {"this_property": ["Our DFT code, r²SCAN single point with density of states (11 atoms, 288 k-points, 1,500-point k-mesh for the density of states): 39 s on 16 vCPUs (AMD EPYC)."]}}